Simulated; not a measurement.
{"formula": "Ba3NF3", "space_group": "P2_1/m", "property": "point defect", "of": {"defect": "La on Ba's site", "site": ["Ba", "2e", 0.0831, 0.25, 0.3677]}, "method": {"name": "r²SCAN supercell at one k-point, searched from several starting structures in PBEsol, relaxed in VASP, given its energies by single points in our DFT code, corrected for its size, and set against HSE06's band edges", "program": "VASP 6.6.1 for the supercells' structures, with our DFT code for their energies, our DFT code for the band edges and the permittivity, and pydefect 0.10.1 for the correction", "known_error": "Twenty donors' levels were 0.15 eV from measured ones on average, but the seven deeper than 0.1 eV were 0.4 off and the worst 1.4; formation energies were 0.5 eV off for Schottky and Frenkel pairs, nearly all in halides, and a like calculation of neutral oxygen vacancies was 0.8 eV off. All those tests but the oxygen vacancies' had VASP's energies for the supercells, and not our DFT code's. The cells weren't relaxed again in our DFT code, which would usually change the energies only slightly."}, "notes": ["Charges from +1 to −1 were calculated, in a supercell of 56 atoms whose images lie 11.1 Å apart. There, at one mean-value k-point, away from Γ, VASP relaxed twelve defect structures with PBEsol, and then, with r²SCAN, the best at each charge that the defect held. A relaxation stops, often at its first step in the second functional, once it is predicted to gain under 4 meV more in the first or 8 meV in the second, and that gain is counted. One that runs out of steps may have up to 50 meV left. The size correction (after Kumagai and Oba) uses a static permittivity of 14 to 37 by axis. Of three sites it is on the one that is lowest at a charge of +1, by 0.26 and 0.82 eV in PBEsol. Its other charges were started only there, and on another site its levels may differ.", "Only the nearest neighbours are listed, so longer bonds may be left out.", "The remaining notes are on the crystal's structure and ground state.", "The gap in r²SCAN is typically 20 to 30% too narrow, by our tests."], "caution": "Some of these results are doubtful; see the notes after them.", "structure": {"cell": {"a": 7.602, "b": 4.052, "c": 10.602, "beta": 102.14}, "sites": [["Ba", "2e", 0.0831, 0.25, 0.3677], ["Ba", "2e", 0.2247, 0.25, 0.9244], ["Ba", "2e", 0.5933, 0.25, 0.3453], ["N", "2e", 0.1675, 0.25, 0.657], ["F", "2e", 0.0103, 0.25, 0.108], ["F", "2e", 0.5544, 0.25, 0.0977], ["F", "2e", 0.6478, 0.25, 0.6053]], "relaxed_in": "r²SCAN", "starting_structure": "a calculated one from the Alexandria database"}, "values": {"host_band_gap_eV": 2.27, "stable_charges": [1, 0], "further_charges_may_be_stable": true, "transition_levels": [{"charges": "+1/0", "above_valence_band_eV": 2.26, "below_conduction_band_eV": 0.01, "kind": "shallow donor"}], "formation_energy_with_fermi_level_at_valence_band_top_eV": {"+1": -1.09, "0": 1.17}, "formation_energy_with_fermi_level_in_mid_gap_eV": 0.05, "growth_for_these_energies": {"chemical_potentials_from_elements_at_0_K_eV": {"La": -2.24, "Ba": -0.51}, "in_equilibrium_with": ["the phases into which the crystal would decompose, in its place", "solid BaF₂ from the Materials Project", "solid Ba₂NF from the Materials Project", "solid Ba₁₂N₇ from our own calculations", "solid LaN from our own calculations"]}}, "ground_state": {"method": "r²SCAN", "program": "our DFT code", "energy_above_hull_meV_per_atom": 41, "magnetic_order": "none"}, "notes_on_the_results": {"notes": ["Aligned by the mean electrostatic potential, HSE06's valence-band top lies 0.49 eV below r²SCAN's, and its conduction-band bottom 0.25 eV above r²SCAN's, whose gap is 1.53 eV with the supercell's settings. Unless it is said below, a deep level stays put while those edges move, so its depth changes by that edge's shift.", "The formation energies and levels are from single points in our DFT code with r²SCAN, at the same k-point, on the structures that VASP relaxed: the perfect cell's and the defect's at a charge of +1. The elements' energies are our DFT code's too, as the chemical potentials are. The structures, the spins, the orbitals that decide which states count and the band masses are VASP's. So are r²SCAN's own gap and band edges above.", "The level (+1/0) is shallow: no deeper state of its electron was found by a search that began in PBEsol, and a hydrogen-like model with a calculated band mass of 0.67 free-electron masses binds it by roughly 0.014 eV.", "At a charge of +1, it has 3 N at 2.40 Å and 3 F at 2.67 to 2.94 Å, where Ba had 3 F at 2.69 to 2.85 Å and 3 N at 2.76 to 3.00 Å.", "By these energies the crystal can't form from F₂ and N₂ at 1000 K and 1 bar (−1.09 eV for F and −1.03 eV for N), so, of the growths that its competing phases allow, the one that needs the least of those gases is taken, whether or not it is the best. These energies put the crystal 41 meV per atom above its competing phases of other formulas, so it is taken as level with them, which narrows the chemical potentials' range or fixes them.", "Where La has a partly filled d or f shell, its levels are less sure, since r²SCAN misplaces such a shell. At a charge of −1 the extra electrons spread widely from each of the search's usual starting structures that settled in PBEsol, whose conduction band lies too low. So four distorted starting structures were relaxed again at a k-point where that band lies 0.37 eV higher. None gave a settled structure with those electrons localised in the gap. A DX centre isn't ruled out.", "With the Fermi level less than 1.09 eV above the valence-band top its energy is below zero, so it would form until it had pushed the Fermi level back."]}, "run_times": {"this_property": ["Our DFT code, r²SCAN single point (14 atoms, 30 k-points): 10 s on 4 vCPUs (Intel Xeon).", "Our DFT code, HSE06 single point with band energies (14 atoms, 30 k-points, bands at 5 k-points): 84 s on 16 vCPUs (AMD EPYC).", "Our DFT code, r²SCAN single point with band energies (14 atoms, 70 k-points, bands at 4 k-points): 17 s on 4 vCPUs (Intel Xeon).", "Our DFT code, r²SCAN DFPT Γ-point phonons, permittivity and Born charges with their ground state (14 atoms, 48 k-points, further k-points of its own for the field's response): 52 s on 16 vCPUs (AMD EPYC).", "pydefect, finite-size charge corrections, 11 runs: 2 to 3 s each on 4 vCPUs (AMD EPYC), summing to 31 s.", "Our DFT code, r²SCAN single point, 2 runs (56 atoms, 1 k-point): 24 s (charged cell) and 38 s on 4 vCPUs (Intel Xeon).", "Its runs, timed or not, include those on the perfect crystal, and any on an element, but not those behind its hull of competing phases."]}}